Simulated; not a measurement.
{"material": "amorphous SiO₂/largely crystalline HfO₂ with an oxide layer of 75% V and 25% Ta", "family": "dipole layers between amorphous silica and largely crystalline hafnia", "design": {"dopant": "Ta", "codopant": "V", "share": 75}, "added_cations_1e14_per_cm2": {"Ta": 1.81, "V": 5.44}, "method": "Learned potentials made this structure. NEP89 quenched the two films, and PET-MAD relaxed them, and then, with every mass set to 25 u, melted the middle of the stack at 5000 K, held it at 3200 K for 4.5 ps, cooled it to 1400 K in 9 ps and then to 100 K, and relaxed it. r²SCAN at 500 eV (PAW, Γ point, dipole correction) then relaxed it for up to 12 steps, towards 0.12 eV/Å. Atoms tagged 0 stayed where the potentials put them, and those tagged 2 moved as one body. The undoped stacks' and crystalline oxides' values were calculated beforehand in the DFT code, with the same PAW files. A threshold shift is the vacuum step of a blank, which is the same stack with a layer of HfO₂, less this stack's.", "check_against_measurements": "This method missed its check: for six elements, differences between mean shifts were 0.32 V off, where 0.25 was allowed and predicting no change gives 0.44. That supports a large change's direction, and not its size. The other quantities are unchecked. No measured shift was compared for V.", "limits": "There is no silicon channel, gate metal or fixed charge, and the layer was put at the interface by hand. The potentials have no explicit long-range electrostatics. PET-MAD's energies favour large dipoles more than r²SCAN's do, so it probably exaggerates differences between layers. The slab's free faces can set its gap. The melt's height is fixed by an assumed volume for each oxide, which the added thickness mostly repeats.", "note": "This is one small glass. Its step scatters from glass to glass by 0.6 to 1.2 V, depending on the layer, so only the mean of many is a prediction. A state's shares are as the DFT code divides it among the atoms, and another division would give other shares.", "zero_of_the_shifts": "The blank only adds HfO₂ to HfO₂, which should shift nothing, yet its vacuum step lies 0.26 ± 0.05 V from that of the stack with no layer, for an unknown cause. So the zero of these shifts is unsure by about that much, and those from the blank were mostly more negative than the measured ones.", "threshold_shift_of_all_cells_V": {"mean": -0.383, "standard_error": 0.068, "cells": 124, "mean_from_the_stack_with_no_layer": -0.123}, "r2SCAN": {"vacuum_step_hafnia_less_silica_eV": -0.716, "slab_gap_eV": 1.741, "highest_filled_state_shares": {"O": 0.96, "Si": 0.0, "Hf": 0.04, "Ta": 0.0, "V": 0.0}, "lowest_empty_state_shares": {"O": 0.26, "Si": 0.0, "Hf": 0.03, "Ta": 0.02, "V": 0.69}, "threshold_shift_V": -0.386, "largest_force_left_eV_per_angstrom": 0.099, "dopants": {"Ta": {"effective_coordination_number": 4.08, "oxygen_bond_angstrom": 1.879, "share_of_its_oxygens_on_Si": 0.22, "share_of_its_oxygens_on_Hf": 0.67}, "V": {"effective_coordination_number": 3.74, "oxygen_bond_angstrom": 1.713, "share_of_its_oxygens_on_Si": 0.05, "share_of_its_oxygens_on_Hf": 0.86}}, "Si_O_Si_bridges": 45, "oxygens_on_one_Si": 6, "O_O_bonds": 0}, "structure_from_the_learned_potentials": {"cell_angstrom": [10.5, 10.5, 30.0], "elements": "O Si O Si O O Si Si O Si O Si O O O O Si O O O O Si Si O O O Si O O O O O Si O O O O Si O O O O Si O O Si Si Si O O O Si O O Si O O O O O O Si Si O O O O O Si Si Si Si O O O O O Hf O Hf O Hf O O O O Hf O O O Hf O O O Hf Hf O O O O O Hf O O O Hf O O O O O Hf Hf Hf Hf Hf Hf O O Hf O O O O Hf Hf O Hf O O Hf O Hf O O O O Hf Hf Hf O O O O O O O Ta O O O O O Ta O O V V V O V O O O V O O O O V O O", "tags": "1100011110000011101010000110011010101000100101000000110010011111111111001212111211112212122112111112212212221221121221222122121222221111221212111111111111111111111111111111", "positions_angstrom": [[9.424, 7.759, 17.495], [4.371, 1.687, 12.633], [5.775, 4.204, 5.633], [0.482, 7.724, 6.276], [7.397, 4.171, 7.643], [2.954, 3.763, 10.054], [5.583, 10.103, 11.074], [1.694, 8.179, 12.324], [8.72, 3.062, 11.342], [7.151, 4.893, 6.196], [1.87, 5.605, 8.512], [2.647, 4.184, 8.522], [4.549, 8.046, 6.534], [10.038, 4.964, 7.508], [6.824, 2.717, 9.726], [7.568, 5.143, 9.971], [6.692, 6.464, 9.718], [0.224, 9.252, 5.732], [7.822, 7.594, 9.57], [6.677, 8.81, 7.647], [2.787, 4.709, 15.189], [1.114, 0.074, 6.184], [10.056, 5.0, 5.876], [2.691, 8.866, 8.437], [0.391, 0.531, 7.553], [1.434, 4.7, 11.926], [2.949, 4.267, 11.594], [0.072, 7.45, 7.852], [1.223, 1.496, 5.403], [10.31, 5.781, 10.05], [0.51, 1.626, 12.021], [8.544, 4.627, 5.372], [2.962, 9.328, 9.933], [0.797, 4.043, 5.396], [5.43, 9.384, 12.532], [3.434, 2.932, 5.688], [6.965, 9.994, 10.209], [5.918, 7.465, 7.165], [4.088, 4.281, 7.786], [10.306, 6.548, 5.394], [3.9, 5.514, 12.003], [8.363, 1.619, 7.738], [0.286, 5.98, 8.532], [9.404, 5.178, 12.499], [2.669, 10.062, 6.238], [7.367, 3.802, 10.827], [9.507, 0.617, 8.36], [7.537, 9.067, 8.993], [5.611, 6.534, 8.458], [2.092, 7.518, 6.224], [8.942, 9.605, 8.465], [4.738, 3.371, 6.59], [8.494, 0.815, 12.524], [9.672, 1.066, 9.927], [7.131, 2.637, 8.127], [1.788, 3.089, 7.65], [0.506, 7.159, 12.139], [5.706, 2.26, 7.36], [6.842, 6.506, 6.228], [6.343, 4.336, 12.043], [4.546, 9.521, 9.992], [9.469, 1.622, 11.428], [5.479, 5.759, 12.254], [5.892, 6.778, 11.082], [3.621, 3.096, 12.478], [2.582, 8.156, 10.979], [2.696, 7.843, 13.595], [2.156, 0.169, 10.426], [1.685, 0.496, 11.967], [0.146, 5.671, 11.636], [1.808, 2.898, 6.012], [3.081, 8.616, 6.872], [2.591, 1.928, 15.624], [2.003, 8.861, 24.624], [7.71, 2.582, 20.065], [5.504, 8.859, 24.62], [3.007, 5.959, 18.662], [9.929, 6.992, 20.681], [9.117, 0.201, 20.955], [3.754, 2.461, 24.186], [5.381, 6.871, 19.002], [2.139, 6.604, 15.18], [5.249, 9.255, 18.037], [0.64, 2.777, 20.032], [3.757, 3.931, 22.795], [7.256, 3.93, 22.804], [4.63, 8.681, 14.272], [2.013, 6.418, 24.568], [2.092, 5.357, 20.978], [0.253, 3.934, 22.807], [7.253, 2.457, 24.19], [6.005, 9.501, 15.43], [5.633, 10.024, 20.908], [9.003, 6.417, 24.575], [3.883, 10.229, 19.722], [1.67, 4.388, 19.252], [3.394, 1.203, 18.034], [3.437, 3.413, 19.425], [8.293, 7.908, 20.143], [2.007, 3.61, 24.616], [7.258, 1.205, 22.604], [6.968, 7.96, 18.606], [3.762, 6.459, 22.61], [0.246, 1.208, 22.609], [10.497, 5.714, 19.022], [5.506, 5.048, 23.092], [0.251, 9.179, 22.81], [7.257, 6.457, 22.613], [1.39, 3.755, 17.321], [3.752, 9.179, 22.803], [9.002, 3.608, 24.624], [7.198, 4.457, 20.097], [0.607, 8.936, 17.96], [3.755, 7.71, 24.197], [3.916, 6.335, 20.477], [0.254, 7.713, 24.204], [9.004, 5.049, 23.1], [2.078, 0.189, 20.804], [5.505, 1.165, 24.556], [7.254, 7.709, 24.2], [3.753, 1.204, 22.604], [8.317, 6.895, 14.412], [7.256, 9.177, 22.806], [5.505, 6.415, 24.57], [9.272, 4.925, 14.456], [0.252, 2.461, 24.194], [5.256, 1.512, 19.76], [5.505, 10.293, 23.087], [0.256, 6.46, 22.618], [9.002, 8.86, 24.628], [2.002, 10.296, 23.093], [5.501, 3.607, 24.617], [3.74, 7.699, 17.794], [3.598, 8.268, 20.081], [5.861, 3.708, 18.43], [7.813, 5.761, 18.598], [2.002, 1.169, 24.561], [9.002, 10.297, 23.094], [7.233, 0.713, 20.362], [2.007, 5.05, 23.094], [9.459, 4.962, 16.588], [9.0, 1.166, 24.567], [0.33, 3.451, 14.79], [5.499, 5.075, 20.971], [7.456, 10.191, 18.402], [7.127, 4.943, 15.353], [5.569, 1.685, 13.772], [7.477, 1.454, 14.032], [0.133, 0.259, 18.777], [1.723, 7.474, 16.903], [8.249, 3.033, 14.183], [0.668, 8.19, 19.768], [5.616, 6.635, 13.67], [0.379, 1.001, 20.431], [0.374, 6.137, 14.689], [3.459, 9.955, 15.389], [6.518, 10.486, 16.842], [9.308, 6.052, 17.785], [1.728, 3.445, 15.693], [8.898, 5.172, 20.99], [4.64, 2.576, 18.591], [5.673, 1.344, 17.001], [7.846, 0.659, 15.679], [4.159, 7.338, 15.828], [6.883, 6.537, 15.138], [6.929, 7.341, 16.678], [5.186, 1.172, 11.326], [2.655, 9.464, 18.07], [1.052, 9.639, 12.582], [2.595, 0.365, 16.506], [1.022, 10.358, 16.347], [3.055, 0.72, 12.849]]}, "structure_after_r2SCAN": {"cell_angstrom": [10.5, 10.5, 30.0], "elements": "O Si O Si O O Si Si O Si O Si O O O O Si O O O O Si Si O O O Si O O O O O Si O O O O Si O O O O Si O O Si Si Si O O O Si O O Si O O O O O O Si Si O O O O O Si Si Si Si O O O O O Hf O Hf O Hf O O O O Hf O O O Hf O O O Hf Hf O O O O O Hf O O O Hf O O O O O Hf Hf Hf Hf Hf Hf O O Hf O O O O Hf Hf O Hf O O Hf O Hf O O O O Hf Hf Hf O O O O O O O Ta O O O O O Ta O O V V V O V O O O V O O O O V O O", "tags": "1100011110000011101010000110011010101000100101000000110010011111111111001212111211112212122112111112212212221221121221222122121222221111221212111111111111111111111111111111", "positions_angstrom": [[9.452, 7.319, 17.359], [4.322, 1.588, 12.634], [5.775, 4.204, 5.633], [0.482, 7.724, 6.276], [7.397, 4.171, 7.643], [2.936, 3.725, 10.041], [5.566, 10.034, 11.085], [1.63, 8.083, 12.319], [8.687, 2.969, 11.344], [7.151, 4.893, 6.196], [1.87, 5.605, 8.512], [2.647, 4.184, 8.522], [4.549, 8.046, 6.534], [10.038, 4.964, 7.508], [6.807, 2.699, 9.714], [7.576, 5.119, 9.984], [6.692, 6.437, 9.712], [0.224, 9.252, 5.732], [7.803, 7.588, 9.582], [6.677, 8.81, 7.647], [2.759, 4.386, 15.063], [1.114, 0.074, 6.184], [10.056, 5.0, 5.876], [2.691, 8.866, 8.437], [0.391, 0.531, 7.553], [1.396, 4.642, 11.912], [2.906, 4.185, 11.589], [0.072, 7.45, 7.852], [1.223, 1.496, 5.403], [10.298, 5.757, 10.04], [0.473, 1.534, 12.042], [8.544, 4.627, 5.372], [2.93, 9.257, 9.954], [0.797, 4.043, 5.396], [5.458, 9.317, 12.545], [3.434, 2.932, 5.688], [6.936, 9.983, 10.196], [5.918, 7.465, 7.165], [4.088, 4.281, 7.786], [10.306, 6.548, 5.394], [3.87, 5.415, 12.021], [8.363, 1.619, 7.738], [0.286, 5.98, 8.532], [9.334, 5.076, 12.442], [2.669, 10.062, 6.238], [7.37, 3.762, 10.822], [9.507, 0.617, 8.36], [7.537, 9.067, 8.993], [5.611, 6.534, 8.458], [2.092, 7.518, 6.224], [8.942, 9.605, 8.465], [4.738, 3.371, 6.59], [8.446, 0.68, 12.464], [9.687, 1.041, 9.92], [7.131, 2.637, 8.127], [1.788, 3.089, 7.65], [0.419, 7.081, 12.18], [5.706, 2.26, 7.36], [6.842, 6.506, 6.228], [6.32, 4.259, 12.02], [4.517, 9.397, 10.054], [9.439, 1.534, 11.433], [5.455, 5.666, 12.214], [5.835, 6.698, 11.047], [3.552, 2.985, 12.449], [2.471, 8.061, 10.94], [2.657, 7.678, 13.541], [2.131, 0.096, 10.45], [1.643, 0.404, 11.988], [0.095, 5.604, 11.629], [1.808, 2.898, 6.012], [3.081, 8.616, 6.872], [2.45, 1.599, 15.579], [1.972, 8.365, 24.51], [7.702, 2.161, 19.971], [5.473, 8.362, 24.506], [2.967, 5.534, 18.55], [9.927, 6.529, 20.59], [9.086, -0.248, 20.844], [3.723, 1.965, 24.072], [5.338, 6.433, 18.931], [2.153, 6.297, 15.051], [5.199, 8.869, 18.032], [0.656, 2.316, 19.894], [3.726, 3.435, 22.681], [7.225, 3.433, 22.69], [4.614, 8.461, 14.211], [1.981, 5.922, 24.454], [2.047, 4.886, 20.861], [0.222, 3.438, 22.693], [7.222, 1.96, 24.076], [6.046, 9.126, 15.396], [5.647, 9.544, 20.777], [8.972, 5.921, 24.461], [3.879, 9.772, 19.625], [1.636, 3.955, 19.121], [3.34, 0.777, 17.972], [3.417, 3.01, 19.23], [8.308, 7.49, 20.068], [1.976, 3.113, 24.502], [7.227, 0.708, 22.49], [6.887, 7.595, 18.634], [3.731, 5.963, 22.496], [0.215, 0.712, 22.495], [10.442, 5.271, 18.919], [5.475, 4.552, 22.978], [0.22, 8.683, 22.696], [7.226, 5.961, 22.499], [1.255, 3.474, 17.163], [3.721, 8.683, 22.689], [8.971, 3.112, 24.51], [7.173, 4.034, 20.001], [0.6, 8.501, 17.874], [3.724, 7.214, 24.083], [3.877, 5.876, 20.372], [0.222, 7.216, 24.09], [8.973, 4.553, 22.986], [2.032, -0.283, 20.7], [5.474, 0.669, 24.442], [7.223, 7.213, 24.086], [3.722, 0.708, 22.49], [8.309, 6.688, 14.45], [7.225, 8.68, 22.692], [5.474, 5.919, 24.456], [9.225, 4.722, 14.393], [0.221, 1.965, 24.08], [5.212, 1.115, 19.736], [5.474, 9.797, 22.973], [0.225, 5.964, 22.504], [8.971, 8.364, 24.514], [1.971, 9.8, 22.979], [5.47, 3.111, 24.503], [3.71, 7.286, 17.714], [3.564, 7.82, 19.989], [5.874, 3.265, 18.328], [7.756, 5.379, 18.532], [1.971, 0.673, 24.447], [8.971, 9.8, 22.98], [7.221, 0.315, 20.31], [1.976, 4.554, 22.98], [9.341, 4.55, 16.493], [8.969, 0.67, 24.453], [0.28, 3.194, 14.605], [5.455, 4.6, 20.857], [7.437, 9.812, 18.307], [7.001, 4.741, 15.255], [5.506, 1.563, 13.778], [7.416, 1.266, 13.984], [0.082, -0.195, 18.679], [1.736, 7.054, 16.803], [8.175, 2.842, 14.156], [0.663, 7.719, 19.663], [5.637, 6.53, 13.608], [0.358, 0.551, 20.331], [0.363, 5.847, 14.637], [3.5, 9.715, 15.344], [6.549, 10.145, 16.772], [9.246, 5.646, 17.702], [1.648, 3.153, 15.557], [8.882, 4.713, 20.882], [4.658, 2.131, 18.496], [5.61, 0.95, 16.959], [7.793, 0.42, 15.604], [4.165, 7.043, 15.72], [6.838, 6.348, 15.128], [6.913, 7.048, 16.71], [5.143, 1.096, 11.32], [2.626, 9.039, 17.988], [1.013, 9.546, 12.599], [2.542, 0.038, 16.455], [1.008, 9.927, 16.265], [3.02, 0.615, 12.858]]}, "run_times": ["melt and quench of 2 cells with the learned potential PET-MAD, 64 runs (172 atoms): 4,335 to 5,712 s each on 4 vCPUs (AMD EPYC).", "r²SCAN relaxation, 128 runs (172 atoms): 114 to 1,247 s each on 16 vCPUs (AMD EPYC, Intel Xeon).", "HSE06 single point, 4 runs (172 atoms): 740 to 2,369 s each on 16 vCPUs (AMD EPYC, Intel Xeon)."]}